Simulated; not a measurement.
{"step": "CH3NC* + O* → CH2NC* + OH*", "face": "Cu(111)", "about": "Part of a network of reactions for the thermal atomic layer deposition of Cu on itself. The slab was cut from the crystal at rev-vdW-DF2's lattice (a = 3.608 Å), and is 6.2 Å thick, with its lowest 50% of atoms held. In rev-vdW-DF2's tests of this slab with Cl, CO and an adatom, a finer k-mesh than the energies' moved an energy of adsorption by up to 0.02 eV (1.4%), a wider cell (where the site was the same) by 0.03 eV (2.2%), and more held layers by 0.04 eV (3.0%), where the percentages are of those energies' mean size.", "method": "Plane-wave PAW DFT in our DFT code. rev-vdW-DF2 made the structures and vibrations, from starts that learned potentials proposed, and r²SCAN+rVV10, optB88-vdW and RPBE are single points on those structures. optB88-vdW is close kin to rev-vdW-DF2, so their agreement shows little, and RPBE has no dispersion, so it binds large fragments too weakly. A star marks what is adsorbed. Each fragment is alone in its cell on a clean face, where a film that grows is crowded and rough. Energies are electronic, with no zero-point energy unless they say so. The slab is Cu64, with its lowest 32 atoms held, in a cell of 0.90 nm² by 25 Å, with a dipole correction. Its k-mesh is 2×2 shifted for structures and 4×4 shifted for energies, which are extrapolated from a Gaussian smearing of 0.2 eV. Each energy had a search for lower electronic states. rev-vdW-DF2's also tested for a magnet, and the other methods have spin only where it found one. Wavenumbers are with the slab held still, so by the reduced mass the stretch of a bond to one of its atoms is too low, by up to about half where that atom is much the lighter. Reactants and products are each at their lowest found, and apart, from runs that aren't among those timed here. Atoms count as bonded within 1.22 times the sum of their covalent radii plus 0.1 Å, and hollows of different stacking aren't told apart.", "search": "The learned potential PET-MAD began 18 scans and 40 guesses with the bonds half made, and refined the lowest, which it also tried at 24 other places. Another learned potential climbed from 32 copies of the lowest tops. DFT tried 3 of the lowest paths, and a lower one may exist. Moves between sites and conformers are taken to be faster than the step. One calculator jumped between all these structures, which is the likely cause of any warning on its trajectory's energy.", "known_errors": ["Against 15 barriers of small molecules on Ru, Rh, Ir and NiAl, derived from measurements (three are those of functionals that match molecular beams, one of them RPBE), the mean absolute error was 0.41 eV (46% of the mean size) in rev-vdW-DF2, 0.50 (55%) in r²SCAN+rVV10, 0.35 (39%) in optB88-vdW and 0.16 (18%) in RPBE. On average rev-vdW-DF2 put the 7 from the gas 0.56 eV (77%) too low, the 5 splittings on the surface 0.29 eV (31%) too low and the 3 recombinations 0.28 eV (22%) too high. In rev-vdW-DF2, 29 differences between them of over 0.2 eV (0.87 on average) were 58% off, and 86% had the right sign. So rev-vdW-DF2 missed our pass mark (0.2 eV and 25%, with differences under 50% off and 85% right in sign). RPBE met it. Trends between faces are barely tested. No measured case had a halogen, a precursor or a large ligand, or was on Mo or a silicide.", "A random 162 steps were searched again on PET-MAD alone, about three times as hard and from another seed. In rev-vdW-DF2 its top was over 0.1 eV lower (about 14% of a typical barrier) in 24, and that much higher in 11. Only 10 of the lower ones were converged saddles that lead to the products, and those were at most 0.5 eV lower.", "As a test of the program alone, VASP made r²SCAN+rVV10 single points on the same structures for 1099 steps of smaller fragments without spin. Its barriers differed from our DFT code's by a mean 0.004 eV (0.6% of their mean size), and by at most 0.03."], "outcome": "The top is a saddle that was converged on DFT's forces, with a negative curvature along its mode. DFT relaxations from its two sides gave the structures before and after it. Those could stop at 0.05 eV/Å, so either may be a shelf and no true minimum.", "top_above_the_reactants_eV": {"rev-vdW-DF2": 0.57, "r²SCAN+rVV10": 0.59, "optB88-vdW": 0.6, "RPBE": 0.72, "range": "0.15 eV, 24% of their mean size (0.03 eV without RPBE)"}, "reaction_energy_eV": {"rev-vdW-DF2": 0.24, "r²SCAN+rVV10": 0.25, "optB88-vdW": 0.27, "RPBE": 0.27, "range": "0.03 eV, 12% of their mean size (0.03 eV without RPBE)", "signs": "agree"}, "rates": {"about": "By transition-state theory, at kT/h over the highest in free energy of the top and the two sides, with no tunnelling, diffusion or count of equivalent paths. Where two fragments meet, a constant is per site, and is to be multiplied by both coverages. The adsorbate's atoms vibrate harmonically on a rigid slab, with imaginary modes and those under 50 cm⁻¹ raised to that, which understates the entropy of what is loosely bound.", "°C": [200, 300, 400], "forward": {"rev-vdW-DF2_zero_point_change_to_the_top_eV": -0.15, "rev-vdW-DF2_prefactor_over_the_top_at_300_°C_per_s": "5.9e+11", "log10_rate_constant_per_s": {"rev-vdW-DF2": [7.3, 8.1, 8.7], "r²SCAN+rVV10": [7.0, 7.9, 8.5], "optB88-vdW": [6.9, 7.8, 8.4], "RPBE": [5.7, 6.8, 7.5], "range": [1.6, 1.3, 1.2], "range_without_RPBE": [0.4, 0.3, 0.3]}}, "backward": {"rev-vdW-DF2_zero_point_change_to_the_top_eV": -0.1, "rev-vdW-DF2_prefactor_over_the_top_at_300_°C_per_s": "1.1e+12", "log10_rate_constant_per_s": {"rev-vdW-DF2": [9.7, 10.1, 10.4], "r²SCAN+rVV10": [9.5, 9.9, 10.2], "optB88-vdW": [9.6, 10.0, 10.3], "RPBE": [8.4, 9.0, 9.4], "range": [1.3, 1.1, 1.0], "range_without_RPBE": [0.2, 0.2, 0.2]}}}, "in_rev-vdW-DF2": {"apart": {"CH3NC*": "C to 3 Cu", "O*": "O to 3 Cu", "CH2NC*": "C to 3 Cu", "OH*": "O to 3 Cu"}, "along_the_path": {"before": {"eV_against_the_top_on_the_structures_mesh": -0.69, "parting_C3–H6_Å": 1.11, "forming_H6–O7_Å": 2.39, "bonded": "C to 3 Cu; O to 3 Cu"}, "top": {"eV_against_the_top_on_the_structures_mesh": 0.0, "parting_C3–H6_Å": 1.52, "forming_H6–O7_Å": 1.14, "bonded": "C to 3 Cu; O to 3 Cu"}, "after": {"eV_against_the_top_on_the_structures_mesh": -0.32, "parting_C3–H6_Å": 4.12, "forming_H6–O7_Å": 0.97, "bonded": "C to 3 Cu; O to 3 Cu"}}, "at_the_top": {"bonds_to_the_slab_Å": {"C1–Cu(s)": [2.0, 2.09, 2.11], "O7–Cu(s)": [1.96, 1.96, 2.06]}, "own_bonds_Å": {"C1–N2": 1.21, "N2–C3": 1.35, "C3–H4": 1.1, "C3–H5": 1.1, "H6–O7": 1.14}, "bader_charge_e": -1.07, "bader_charges_e": {"C1": 0.46, "N2": -1.33, "C3": 0.3, "H4": 0.06, "H5": 0.06, "H6": 0.47, "O7": -1.07}, "work_function_eV": {"clean": 5.02, "with_it": 4.5}, "d_band_centre_of_the_bonded_atoms_when_clean_eV": -2.44, "largest_move_of_a_slab_atom_Å": 0.18, "wavenumbers_cm-1": "928i 78 137 152 232 248 296 300 358 414 447 567 944 1061 1109 1171 1283 1406 1919 2972 3049", "structure_Å": "C1 0.00 0.00 1.46; N2 -0.44 0.59 2.42; C3 -1.12 1.43 3.24; H4 -0.47 2.17 3.73; H5 -1.82 0.92 3.90; H6 -1.93 2.24 2.24; O7 -2.39 2.72 1.31; Cu(s) -1.25 -0.89 0.01; Cu(s) 1.28 -0.84 0.18; Cu(s) 0.09 1.39 -0.10; Cu(s) -2.55 1.29 -0.01; Cu(s) -3.83 3.58 0.12; Cu(s) -1.17 3.63 0.07"}}, "run_times": ["a search for a fragment's poses with the learned potential PET-MAD (70 atoms): 413 s on 16 vCPUs (AMD EPYC).", "a search for a step's saddles with the learned potential PET-MAD (71 atoms): 1,332 s on 16 vCPUs (Intel Xeon).", "rev-vdW-DF2 search for a saddle and its ends in our DFT code, with the learned potential PET-MAD choosing the steps (71 atoms): 1,949 s on 16 vCPUs (Intel Xeon).", "rev-vdW-DF2 relaxation of a slab in our DFT code (64 atoms): 33 s on 16 vCPUs (AMD EPYC).", "rev-vdW-DF2 single point on a slab in our DFT code, with a search for lower electronic states, 3 runs (64 to 71 atoms): 22 to 1,056 s each on 16 vCPUs (AMD EPYC, Intel Xeon).", "r²SCAN+rVV10 single point on a slab in our DFT code, with a search for lower electronic states, 2 runs (64 to 71 atoms): 210 to 687 s each on 16 vCPUs (AMD EPYC, Intel Xeon).", "optB88-vdW single point on a slab in our DFT code, with a search for lower electronic states, 2 runs (64 to 71 atoms): 73 to 76 s each on 16 vCPUs (AMD EPYC, Intel Xeon).", "RPBE single point on a slab in our DFT code, with a search for lower electronic states, 2 runs (64 to 71 atoms): 50 to 131 s each on 16 vCPUs (AMD EPYC, Intel Xeon).", "searches for saddles and their ends with a learned potential, and not DFT (71 atoms): 15 s on one shared H100.", "rev-vdW-DF2 force constants of an adsorbate by finite differences in our DFT code, 2 runs (71 atoms): 402 to 748 s each on 16 vCPUs (Intel Xeon)."]}